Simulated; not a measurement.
{"formula": "BaPtBi", "space_group": "Imma", "property": "plasma frequency and Fermi velocity", "method": {"name": "r²SCAN+rVV10", "program": "The DFT code and BoltzTraP2 26.3.1", "known_error": "In our tests on 28 metals, its plasma frequencies missed the measured ones by 13% in the median and were mostly too high, most of all in the magnets Fe and FeSn, at 1.7 and 2.6 times the measured."}, "notes": ["BoltzTraP2 interpolated the bands from 1352 irreducible k-points. The sums over the Fermi surface are at 300 K, without spin–orbit coupling. The plasma frequency is Drude's, unscreened. All electrons are taken to have one mean free path λ, which isn't calculated. Correlations that make electrons heavier are left out."], "caution": "The crystal's structure or ground state is in some doubt; see the notes after the results.", "values": {"plasma_frequency_eV": 4.04, "rms_fermi_velocity_1e5_m_per_s": 7.07, "resistivity_times_mean_free_path_1e-16_ohm_m2": 23.7, "lowest_plasma_frequency_eV": 1.18, "highest_plasma_frequency_eV": 5.35, "resistivity_times_mean_free_path_along_best_axis_1e-16_ohm_m2": 14.7, "resistivity_times_mean_free_path_along_worst_axis_1e-16_ohm_m2": 130}, "structure": {"cell": {"a": 5.491, "b": 9.788, "c": 6.955}, "sites": [["Ba", "4a", 0, 0, 0], ["Pt", "4c", 0.25, 0.25, 0.25], ["Bi", "4e", 0, 0.25, 0.5922]], "relaxed_in": "r²SCAN+rVV10", "starting_structure": "a calculated one from the Alexandria database"}, "ground_state": {"method": "r²SCAN+rVV10", "program": "dft", "energy_above_hull_meV_per_atom": 34, "magnetic_order": "none"}, "notes_on_the_results": {"notes": ["The plasma frequency is 5.35 eV along c, 4.35 along a and 1.18 along b, with a root mean square of 4.04. On their own k-mesh, these sums have 0.39 states per eV and atom at the Fermi level.", "The resistivity times λ is 14.7 × 10⁻¹⁶ Ω m² along c, 19.7 along a and 130 along b, with a harmonic mean of 23.7.", "The remaining notes are on the crystal's structure and ground state.", "Another structure of this formula, one built by analogy with a form of BaPtSb, in space group P-6m2, lies 24 meV per atom below the crystal."]}, "run_times": {"this_property": ["r²SCAN+rVV10 single point with band energies, 7 runs (6 atoms, 240 k-points): from 8 s (bands at 188 k-points) to 36 s (bands at 497 k-points) on 16 vCPUs, summing to 2.5 min.", "BoltzTraP2, band interpolation and Boltzmann transport, 4 runs (6 atoms, 4 bands): from 9 s (497 irreducible k-points) to 14 s (1,352 irreducible k-points) on 4 vCPUs (Intel Xeon), summing to 44 s.", "Together these used 43 vCPU-minutes."]}}